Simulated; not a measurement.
{"formula": "LiHg2Br5", "space_group": "P1", "property": "effective masses", "method": {"name": "r²SCAN+rVV10 without spin–orbit coupling or phonons, as the bare bands' conductivity masses, averaged over each edge's carriers at 300 K", "program": "The DFT code and BoltzTraP2 26.3.1", "known_error": "In our tests against HSE06 with spin–orbit coupling, r²SCAN's mean masses were 8% off for the electrons of 12 semiconductors and 13% off for the holes of nine, which were mostly too light."}, "notes": ["A carrier's mass is the harmonic mean over directions.", "The distance to the next band is the least at one k-point, among the states within 0.1 eV of the edge.", "Spin–orbit coupling on its heavy atoms can change the masses markedly.", "Coordinates of k are in the reciprocal axes of the conventional cell.", "The remaining notes are on the crystal's structure and ground state.", "The gap of a halide in r²SCAN+rVV10 is typically 25 to 35% too narrow, by our tests."], "caution": "Some of these results are doubtful; see the notes after them.", "values": {"electron_mass_mₑ": 0.59, "electron_masses_by_direction_mₑ": {"at 19° from [11−1]": 0.42, "at 14° from [1−10]": 0.64, "at 20° from c": 0.85}, "electron_density_of_states_mass_mₑ": 0.59, "effective_density_of_conduction_states_at_300_K_per_cm3": 1.1e+19, "conduction_bottom_at": "Γ", "distance_to_the_next_conduction_band_eV": 1.43, "hole_mass_mₑ": 2.9, "hole_masses_by_direction_mₑ": {"at 15° from [011]": 1.6, "at 7° from [1−10]": 3.9, "at 12° from [11−1]": 6.7}, "hole_density_of_states_mass_mₑ": 8.4, "effective_density_of_valence_states_at_300_K_per_cm3": 6.1e+20, "valence_top_at": "near k = (0, 0.24, −0.13)", "distance_to_the_next_valence_band_eV": 0.11}, "structure": {"cell": {"a": 6.852, "b": 5.584, "c": 6.87, "alpha": 71.43, "beta": 82.86, "gamma": 69.11}, "sites": [["Li", "1a", 0, 0, 0], ["Hg", "1a", 0.5542, 0.5383, 1.0062], ["Hg", "1a", 0.9965, 0.5036, 0.4735], ["Br", "1a", 0.2317, 0.7646, 0.3548], ["Br", "1a", 0.352, 0.985, 0.7788], ["Br", "1a", 0.6208, 1.0626, 0.2229], ["Br", "1a", 0.7595, 0.2593, 0.6447], ["Br", "1a", 0.977, 0.5118, 0.0165]], "relaxed_in": "r²SCAN+rVV10", "starting_structure": "a calculated one from the Alexandria database"}, "ground_state": {"method": "r²SCAN+rVV10", "program": "dft", "energy_above_hull_meV_per_atom": 53, "magnetic_order": "none"}, "notes_on_the_results": {"notes": ["HSE06 puts the valence top at zone-boundary point k = (0.5, 0.5, 0.5), so the holes' masses may differ from these.", "The remaining notes are on the crystal's structure and ground state.", "The crystal's relaxation moved far from the starting structure."]}, "run_times": {"this_property": ["r²SCAN+rVV10 single point with band energies, 5 runs (8 atoms, 48 k-points): from 18 s to 32 s (both of those: bands at 320 k-points) on 16 vCPUs (Intel Xeon), summing to 1.9 min.", "r²SCAN+rVV10 single point with band energies (8 atoms, 48 k-points, bands at 1 k-point): 8 s on 4 vCPUs (Intel Xeon).", "BoltzTraP2, band interpolation and Boltzmann transport (8 atoms, 5 bands, 661 irreducible k-points): 8 s on 4 vCPUs (AMD EPYC).", "Together these used 31 vCPU-minutes."]}}